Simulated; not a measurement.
{"step": "C2H2* → 2 CH*", "face": "Ru(10-11)", "about": "Part of a network of reactions for the thermal atomic layer deposition of Ru on itself. The slab was cut from the crystal at rev-vdW-DF2's lattice (a = 2.711, c = 4.276 Å), and is 6.5 Å thick, with its lowest 50% of atoms held. In rev-vdW-DF2 its surface energy is 10% above that of the lowest face that was tried, (0001). In rev-vdW-DF2's tests of this slab with Cl, CO and an adatom, a finer k-mesh than the energies' moved an energy of adsorption by up to 0.02 eV (1.0%), a wider cell (where the site was the same) by 0.008 eV (0.4%), and more held layers by 0.09 eV (4.8%), where the percentages are of those energies' mean size.", "method": "Plane-wave PAW DFT in our DFT code. rev-vdW-DF2 made the structures and vibrations, from starts that learned potentials proposed, and r²SCAN+rVV10, optB88-vdW and RPBE are single points on those structures. optB88-vdW is close kin to rev-vdW-DF2, so their agreement shows little, and RPBE has no dispersion, so it binds large fragments too weakly. A star marks what is adsorbed. Each fragment is alone in its cell on a clean face, where a film that grows is crowded and rough. Energies are electronic, with no zero-point energy unless they say so. The slab is Ru56, with its lowest 28 atoms held, in a cell of 0.93 nm² by 22.5 Å, with a dipole correction. Its k-mesh is 2×2 shifted for structures and 3×3 for energies, which are extrapolated from a Gaussian smearing of 0.2 eV. Each energy had a search for lower electronic states. rev-vdW-DF2's also tested for a magnet, and the other methods have spin only where it found one. Wavenumbers are with the slab held still, so by the reduced mass the stretch of a bond to one of its atoms is too low, by up to about half where that atom is much the lighter. Reactants and products are each at their lowest found, and apart, from runs that aren't among those timed here. Free molecules and solids were relaxed in rev-vdW-DF2 too, in cells and meshes of their own, and each method has one cutoff for them and the slab. Atoms count as bonded within 1.22 times the sum of their covalent radii plus 0.1 Å, and hollows of different stacking aren't told apart.", "search": "The learned potential PET-MAD began 18 scans and 40 guesses with the bonds half made, and refined the lowest, which it also tried at 24 other places. Another learned potential climbed from 32 copies of the lowest tops. DFT tried 1 of the lowest paths, and a lower one may exist. Moves between sites and conformers are taken to be faster than the step. One calculator jumped between all these structures, which is the likely cause of any warning on its trajectory's energy.", "known_errors": ["Against 15 barriers of small molecules on Ru, Rh, Ir and NiAl, derived from measurements (three are those of functionals that match molecular beams, one of them RPBE), the mean absolute error was 0.41 eV (46% of the mean size) in rev-vdW-DF2, 0.50 (55%) in r²SCAN+rVV10, 0.35 (39%) in optB88-vdW and 0.16 (18%) in RPBE. On average rev-vdW-DF2 put the 7 from the gas 0.56 eV (77%) too low, the 5 splittings on the surface 0.29 eV (31%) too low and the 3 recombinations 0.28 eV (22%) too high. In rev-vdW-DF2, 29 differences between them of over 0.2 eV (0.87 on average) were 58% off, and 86% had the right sign. So rev-vdW-DF2 missed our pass mark (0.2 eV and 25%, with differences under 50% off and 85% right in sign). RPBE met it. Trends between faces are barely tested. No measured case had a halogen, a precursor or a large ligand, or was on Mo or a silicide.", "A random 162 steps were searched again on PET-MAD alone, about three times as hard and from another seed. In rev-vdW-DF2 its top was over 0.1 eV lower (about 14% of a typical barrier) in 24, and that much higher in 11. Only 10 of the lower ones were converged saddles that lead to the products, and those were at most 0.5 eV lower.", "As a test of the program alone, VASP made r²SCAN+rVV10 single points on the same structures for 1099 steps of smaller fragments without spin. Its barriers differed from our DFT code's by a mean 0.004 eV (0.6% of their mean size), and by at most 0.03."], "outcome": "The top is a saddle that was converged on DFT's forces, with a negative curvature along its mode. DFT relaxations from its two sides gave the structures before and after it. Those could stop at 0.05 eV/Å, so either may be a shelf and no true minimum.", "top_above_the_reactants_eV": {"rev-vdW-DF2": 0.38, "r²SCAN+rVV10": 0.38, "optB88-vdW": 0.42, "RPBE": 0.41, "range": "0.04 eV, 10% of their mean size (0.04 eV without RPBE)"}, "top_above_the_free_molecule_eV": {"rev-vdW-DF2": -3.03, "r²SCAN+rVV10": -3.34, "optB88-vdW": -2.75, "RPBE": -2.2, "range": "1.14 eV, 40% of their mean size (0.59 eV without RPBE)", "signs": "agree"}, "reaction_energy_eV": {"rev-vdW-DF2": -1.2, "r²SCAN+rVV10": -1.32, "optB88-vdW": -1.14, "RPBE": -1.13, "range": "0.19 eV, 16% of their mean size (0.18 eV without RPBE)", "signs": "agree"}, "rates": {"about": "By transition-state theory, at kT/h over the highest in free energy of the top and the two sides, with no tunnelling, diffusion or count of equivalent paths. Where two fragments meet, a constant is per site, and is to be multiplied by both coverages. The adsorbate's atoms vibrate harmonically on a rigid slab, with imaginary modes and those under 50 cm⁻¹ raised to that, which understates the entropy of what is loosely bound.", "°C": [200, 300, 400], "forward": {"rev-vdW-DF2_zero_point_change_to_the_top_eV": -0.06, "rev-vdW-DF2_prefactor_over_the_top_at_300_°C_per_s": "6.8e+12", "log10_rate_constant_per_s": {"rev-vdW-DF2": [9.4, 10.0, 10.5], "r²SCAN+rVV10": [9.4, 10.0, 10.5], "optB88-vdW": [8.9, 9.6, 10.1], "RPBE": [9.0, 9.7, 10.2], "range": [0.5, 0.4, 0.4], "range_without_RPBE": [0.5, 0.4, 0.4]}}, "backward": {"rev-vdW-DF2_zero_point_change_to_the_top_eV": 0.01, "rev-vdW-DF2_prefactor_over_the_top_at_300_°C_per_s": "9.0e+12", "log10_rate_constant_per_s": {"rev-vdW-DF2": [-3.9, -1.0, 1.1], "r²SCAN+rVV10": [-5.2, -2.0, 0.2], "optB88-vdW": [-3.8, -0.9, 1.2], "RPBE": [-3.5, -0.6, 1.4], "range": [1.7, 1.4, 1.2], "range_without_RPBE": [1.4, 1.1, 1.0]}}, "from_the_gas": {"about": "Of an ideal gas that is trapped at every collision, and then either leaves or takes this step, on 15 sites a nm².", "collisions_per_site_and_s_at_10_Pa": [16000.0, 14000.0, 13000.0], "log10_chance_per_collision": {"rev-vdW-DF2": [0.0, 0.0, 0.0], "r²SCAN+rVV10": [0.0, 0.0, 0.0], "optB88-vdW": [0.0, 0.0, 0.0], "RPBE": [0.0, 0.0, 0.0], "range": [0.0, 0.0, 0.0], "range_without_RPBE": [0.0, 0.0, 0.0]}}}, "in_rev-vdW-DF2": {"apart": {"C2H2*": "C to 3 Ru (×2)", "CH*": "C to 4 Ru"}, "along_the_path": {"before": {"eV_against_the_top_on_the_structures_mesh": -0.16, "parting_C1–C3_Å": 1.47, "bonded": "C to 4 Ru; C to 3 Ru"}, "top": {"eV_against_the_top_on_the_structures_mesh": 0.0, "parting_C1–C3_Å": 1.82, "bonded": "C to 4 Ru; C to 3 Ru"}, "after": {"eV_against_the_top_on_the_structures_mesh": -0.3, "parting_C1–C3_Å": 2.42, "bonded": "C to 4 Ru; C to 3 Ru"}}, "at_the_top": {"bonds_to_the_slab_Å": {"C1–Ru(s)": [2.18, 2.19, 2.2, 2.2], "C3–Ru(s)": [2.06, 2.07, 2.08]}, "own_bonds_Å": {"C1–H2": 1.1, "C1–C3": 1.82, "C3–H4": 1.1}, "bader_charge_e": -0.85, "bader_charges_e": {"C1": -0.55, "H2": 0.08, "C3": -0.46, "H4": 0.08}, "work_function_eV": {"clean": 5.2, "with_it": 4.82}, "d_band_centre_of_the_bonded_atoms_when_clean_eV": -1.38, "largest_move_of_a_slab_atom_Å": 0.08, "wavenumbers_cm-1": "365i 288 315 372 452 581 717 749 923 961 2919 3004", "structure_Å": "C1 0.00 0.00 0.97; H2 -0.24 -0.01 2.05; C3 1.80 0.01 1.23; H4 1.90 0.01 2.33; Ru(s) 1.22 -1.36 -0.21; Ru(s) 1.22 1.37 -0.21; Ru(s) -1.44 -1.36 0.02; Ru(s) -1.44 1.37 0.02; Ru(s) 3.49 0.01 0.04"}}, "notes": ["No barrier was sought between the gas and its adsorbed state."], "run_times": ["a search for a fragment's poses with the learned potential PET-MAD (60 atoms): 196 s on 16 vCPUs (Intel Xeon).", "a search for a step's saddles with the learned potential PET-MAD (60 atoms): 589 s on 16 vCPUs (Intel Xeon).", "rev-vdW-DF2 search for a saddle and its ends in our DFT code, with the learned potential PET-MAD choosing the steps (60 atoms): 184 s on 16 vCPUs (AMD EPYC).", "rev-vdW-DF2 relaxation of a slab in our DFT code (56 atoms): 27 s on 16 vCPUs (AMD EPYC).", "rev-vdW-DF2 single point on a slab in our DFT code, with a search for lower electronic states, 3 runs (56 to 60 atoms): 19 to 586 s each on 16 vCPUs (AMD EPYC, Intel Xeon).", "r²SCAN+rVV10 single point on a slab in our DFT code, with a search for lower electronic states, 2 runs (56 to 60 atoms): 115 to 134 s each on 16 vCPUs (AMD EPYC).", "optB88-vdW single point on a slab in our DFT code, with a search for lower electronic states, 2 runs (56 to 60 atoms): 45 s each on 16 vCPUs (AMD EPYC).", "RPBE single point on a slab in our DFT code, with a search for lower electronic states, 2 runs (56 to 60 atoms): 65 to 72 s each on 16 vCPUs (Intel Xeon).", "searches for saddles and their ends with a learned potential, and not DFT (60 atoms): 20 s on one shared H100.", "rev-vdW-DF2 force constants of an adsorbate by finite differences in our DFT code (60 atoms): 585 s on 16 vCPUs (Intel Xeon)."]}